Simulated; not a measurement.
{"reaction": "[Ce(H₂O)₈]³⁺ + C₅H₇O₂⁻ ⇌ [Ce(C₅H₇O₂)(H₂O)₆]²⁺ + 2 H₂O", "what": "Binding of C₅H₇O₂⁻, to give Ce(III) with 1 × acetylacetonate, at a net charge of +2", "ligand": {"name": "acetylacetonate", "as_a_neutral_molecule": "C₅H₈O₂", "SMILES_without_its_movable_protons,_and_with_its_donors_numbered": "CC(=[O:1])[CH-:3]C(C)=[O:2]"}, "about": "An equilibrium in water at 25 °C and infinite dilution, of the sort that decides what wet etches, cleans and polishes dissolve and keep in solution. A complex here has one central atom, and is given in its lowest form found, with whatever number of bound waters that has. Ions and ligands are crossed to fill series, so many of these species would really precipitate, polymerise or react further, or form too slowly to be seen, and none of that is considered.", "series": ["Binding of C₅H₇O₂⁻, to give M(III) with 1 × acetylacetonate, at a net charge of +2", "Binding of L, with a charge of −1, to give Ce(III) with 1 × L, at a net charge of +2", "Binding of C₅H₇O₂⁻, to give Ce(III) with n × acetylacetonate, at a net charge of +3 − n"], "method": {"solvent": "There are two models of the water, both inside a continuum. The fuller one gives each solute 12 explicit outer waters, beyond any that are bound to its centre. The other has no outer waters. The continuum has no hydrogen bonds, and hydrates small or highly charged ions too weakly, so without outer waters a reaction that neutralises charge is often too favourable by many powers of ten.", "structures": "The learned potential OrbMol-v2, with a cheap continuum and corrections from DFT, searched the number of bound waters, the donors, the protons' places, the shape and the conformation. The lowest forms were then relaxed in B3LYP-D4 by PySCF, in C-PCM water with SMD's radii, with def2-SVP on H to F, def2-TZVP on heavier atoms (less the main groups' f functions), and diffuse functions on N, chalcogens and halogens. They were ranked by their free energy in ωB97M-V, the main method, less 8 kJ/mol for each bound water, which is our estimate of its gain from outer waters. The lowest was given outer waters, as were any close second and any likely form with one or two more bound waters, which may last only among outer ones. The lowest of those was then taken, by that method and the potential's vibrations, or by DFT's own where those were in doubt. It's used in every method. The model with no outer waters uses the form from which that cluster was begun, which needn't be its own lowest. Except under its clusters, a species is described below as it is with no outer waters.", "outer_waters": "The learned potential searched about 250 arrangements of the outer waters on that form, and B3LYP-D4 relaxed the whole of the likeliest cluster in which the solute keeps its protons and ligands. Its vibrations are from one-sided differences of DFT's forces, less the potential's estimate of their anharmonic error. A solute X has the chemical potential of X(H₂O)₁₂, less that of (H₂O)₁₂ at a twelfth of the liquid's concentration. One minimum so stands for the liquid's many arrangements. Bound waters may come off as it relaxes, which leaves more than 12 outer ones, and those further ones are subtracted at water's own chemical potential. The solute's conformation isn't searched again among the waters, so it may keep an inner hydrogen bond that they would really open. A free ligand, or an ion with only water's ligands, usually has the mean of two or three independent searches. Any CCSD(T) value with outer waters is ωB97M-V's, plus what CCSD(T) changes in the reaction without them, in which each proton is for this counted as H₃O⁺ less H₂O. There is none if a species has another form among the waters.", "free_energies": "All methods share the terms for nuclear motion: a rigid rotor with B3LYP-D4's unscaled harmonic vibrations, from differences of its forces, with Grimme's free-rotor entropy for modes under about 100 cm⁻¹. Small imaginary wavenumbers, which waters' nearly free turns often give, count as real. The terms include the spin's multiplicity and the symmetry number, which for a complex and its clusters is that of its donors on the nearest ideal polyhedron, halved if it's chiral and its ligand isn't. A linear complex has the whole molecule's, if that is larger. Other forms, conformers and orbital degeneracy aren't counted. Solutes are at 1 mol/L, and water is the pure liquid.", "stand_ins": "So it searched again, with a closed-shell element standing in for the centre, for the forms and outer waters of [Ce(H₂O)₈]³⁺, and for the forms and outer waters of [Ce(C₅H₇O₂)(H₂O)₇]²⁺. DFT relaxed both results with the real element, and the second was taken if it was clearly lower or a new form.", "energies": "Final energies are single points by PySCF, in the def2-TZVPD basis with density fitting, in SMD's continuum of water at 25 °C, with SMD18's radii for Br and I and at least 2 Å for each metal. Elements past Kr have def2's scalar-relativistic core potentials, and there is no other relativity, no spin–orbit coupling and no counterpoise correction. The second continuum is C-PCM, with 1.2 times the van der Waals radii (1.32 Å for H, and at least 2.4 Å for metals) and no surface tensions. The values in a vacuum are on the same structures. There most ions with two or more negative charges don't bind their last electrons, which only the basis holds in. Ce has def2-TZVP, with no diffuse functions. Open shells are unrestricted. Several fillings of the centre's open shell were tried where its levels lie close. ", "water": "With outer waters, a water molecule's chemical potential is the step from (H₂O)₁₂ to (H₂O)₁₃, by the means of about 16 searches of each. Without them, it's that of one molecule in the continuum, at 55.34 mol/L.", "properties": "Charges, spins and Wiberg's bond orders are of ωB97M-V's orbitals in SMD, in intrinsic atomic orbitals that are built on the free atoms' Hartree–Fock orbitals. The frontier levels are that calculation's too, where the lowest empty one is often a diffuse state, and the dipole is about the centre of mass.", "tests": "Of 464 species that were searched again with twice the starts, 13 came out over 14 kJ/mol lower with outer waters, which is 2.5 powers of ten in a constant, and 13 as much higher. The largest fall was 25 kJ/mol. Of 925 searches of outer waters on ions that had several, 1 ended over 25 kJ/mol above their middle one, or the lower of two. Such a stray is left out, but wouldn't be noticed in a complex with a ligand, which nearly always has only one. In 189 reactions with no outer waters, ωB97M-V/def2-QZVPPD was 2.9 kJ/mol from the main method on average (4.2% of their free energies' mean size). In 189 reactions with no outer waters, ωB97M-V by Psi4 was 0.9 kJ/mol from the main method on average (1.3% of their free energies' mean size).", "runs": "The runs below include those on rival forms, whose warnings needn't apply to the forms that are used."}, "results": [{"model": "with 12 outer waters", "equation": "[Ce(H₂O)₈]³⁺ + C₅H₇O₂⁻ ⇌ [Ce(C₅H₇O₂)(H₂O)₆]²⁺ + 2 H₂O", "known_error": "Against 553 binding constants that were measured, or follow from measured constants, ωB97M-V's values with 12 outer waters were 2.5 powers of ten off on average (50% of their mean size), with a mean error of +1.8. The other methods' average misses were: PBE0-D3(BJ) 3.3, r²SCAN-D4 2.9, CCSD(T) 2.5 (on 131). Between like-charged cases that differ only in the ion or the ligand, the 2741 changes were off by 67% of their measured mean size, and 92% of the 1754 of a power of ten or more had the right sign. Within one oxidation state, the 2708 changes were off by 67% of their measured mean size, and 92% of the 1736 of a power of ten or more had the right sign. The check of ωB97M-V, whose marks were 2 powers of ten, 50% and 85%, was missed. For the 172 with a ligand that we class, like this one, as binding by two donors, the mean error was +2.3, with a standard deviation of 1.8. For the 51 with this case's charges, the mean error was +0.3, with a standard deviation of 2.1. For the 12 with this ion, the mean error was +1.8, with a standard deviation of 2.0. For the 27 with this ligand, the mean error was +2.8, with a standard deviation of 1.5.", "scatter": "Independent searches of one solute's outer waters scatter by about 6 kJ/mol, which here is a standard deviation of about 1.4 in the value.", "log₁₀ K of binding": {"ωB97M-V": 7.3, "PBE0-D3(BJ)": 8.1, "r²SCAN-D4": 8.5}, "agreement": "The 3 methods agree in sign, and span 1.2, or 16% of ωB97M-V's value. They share the structures and the model of the water, whose errors aren't in that spread."}, {"model": "with no outer waters", "equation": "[Ce(H₂O)₈]³⁺ + C₅H₇O₂⁻ ⇌ [Ce(C₅H₇O₂)(H₂O)₇]²⁺ + H₂O", "known_error": "Against 553 binding constants that were measured, or follow from measured constants, ωB97M-V's values with no outer waters were 9.3 powers of ten off on average (185% of their mean size), with a mean error of +9.3. The other methods' average misses were: PBE0-D3(BJ) 10.0, r²SCAN-D4 10.1, LC-ωPBE-D3(BJ) 10.4, CCSD(T) 9.1 (on 188). Between like-charged cases that differ only in the ion or the ligand, the 2741 changes were off by 121% of their measured mean size, and 93% of the 1754 of a power of ten or more had the right sign. Within one oxidation state, the 2708 changes were off by 120% of their measured mean size, and 93% of the 1736 of a power of ten or more had the right sign. The check of ωB97M-V, whose marks were 2 powers of ten, 50% and 85%, was missed. For the 172 with a ligand that we class, like this one, as binding by two donors, the mean error was +9.8, with a standard deviation of 4.6. For the 51 with this case's charges, the mean error was +10.5, with a standard deviation of 5.4. For the 12 with this ion, the mean error was +8.8, with a standard deviation of 4.4. For the 27 with this ligand, the mean error was +10.1, with a standard deviation of 3.0.", "log₁₀ K of binding": {"ωB97M-V": 14.3, "PBE0-D3(BJ)": 13.6, "r²SCAN-D4": 14.9, "LC-ωPBE-D3(BJ)": 13.6}, "agreement": "The 4 methods agree in sign, and span 1.3, or 9% of ωB97M-V's value. They share the structures and the model of the water, whose errors aren't in that spread.", "in_another_continuum": {"ωB97M-V in C-PCM": 25.5}}], "free_energy's_parts_kJ_per_mol": {"ωB97M-V energy in a vacuum": -1360.3, "ωB97M-V SMD solvation": 1253.0, "B3LYP-D4 nuclear motion, with spin and symmetry": 25.6, "total with no outer waters": -81.7, "ωB97M-V change to the model with outer waters": 39.7, "total with 12 outer waters": -41.9}, "species": [{"species": "[Ce(H₂O)₈]³⁺", "spin": "doublet", "spins_tried": ["doublet"], "ωB97M-V_⟨S²⟩": 0.75, "coordination_number": 8, "shape": "square antiprismatic", "bonds_to_the_centre": [{"donor": "H₂O", "B3LYP-D4_lengths_Å": [2.553, 2.557, 2.558, 2.562, 2.57, 2.571, 2.587, 2.587], "ωB97M-V_bond_orders": [0.32, 0.32, 0.32, 0.32, 0.31, 0.31, 0.3, 0.3]}], "ωB97M-V_charges_e": {"Ce": 1.59, "H₂O, on average": 0.18}, "ωB97M-V_spin_on_the_centre": 1.0, "most_positive_proton": {"on": "O", "ωB97M-V_charge_e": 0.432, "B3LYP-D4_bond_length_Å": 0.971}, "ωB97M-V_levels_eV": {"highest filled": -9.406, "lowest empty": 0.148}, "ωB97M-V_dipole_D": 0.64, "ωB97M-V_SMD_solvation_energy_kJ_per_mol": -1853.2, "B3LYP-D4_zero_point_energy_kJ_per_mol": 493.0, "symmetry_number": 8, "searched": {"relaxations by the learned potential": 528, "constitutions ranked by DFT": 22, "forms that DFT began to relax": 13}, "other_forms": [{"form": "[Ce(H₂O)₉]³⁺", "spin": "doublet", "shape": "tricapped trigonal prismatic", "donors": {"H₂O": 9}, "free_energy_above_it_with_no_outer_waters_kJ_per_mol": {"ωB97M-V": -2.5, "PBE0-D3(BJ)": 3.0, "r²SCAN-D4": -5.6, "LC-ωPBE-D3(BJ)": 4.5}}, {"form": "[Ce(H₂O)₇]³⁺", "spin": "doublet", "shape": "capped octahedral", "donors": {"H₂O": 7}, "free_energy_above_it_with_no_outer_waters_kJ_per_mol": {"ωB97M-V": 10.2, "PBE0-D3(BJ)": 6.1, "r²SCAN-D4": 14.4, "LC-ωPBE-D3(BJ)": 4.2}}], "forms_compared_with_outer_waters": {"about": "Each is from its own search, and as DFT left it. ", "forms": [{"form": "[Ce(H₂O)₈]³⁺", "spin": "doublet", "shape": "square antiprismatic", "donors": {"H₂O": 8}}, {"form": "[Ce(H₂O)₉]³⁺", "spin": "doublet", "shape": "capped square antiprismatic", "donors": {"H₂O": 9}}]}, "its_clusters_with_outer_waters": [{"hydrogen_bonds_given_to_the_outer_waters": 15, "hydrogen_bonds_taken_from_them": 6, "ωB97M-V_charge_on_them_e": 0.63, "B3LYP-D4_bonds_to_the_centre_Å": {"H₂O": [2.527, 2.54, 2.597, 2.598, 2.6, 2.601, 2.615, 2.618]}, "ωB97M-V_chemical_potential_less_that_with_no_outer_waters_kJ_per_mol": -4.1}, {"hydrogen_bonds_given_to_the_outer_waters": 15, "hydrogen_bonds_taken_from_them": 2, "ωB97M-V_charge_on_them_e": 0.85, "B3LYP-D4_bonds_to_the_centre_Å": {"H₂O": [2.527, 2.531, 2.538, 2.554, 2.568, 2.568, 2.625, 2.665]}, "ωB97M-V_chemical_potential_less_that_with_no_outer_waters_kJ_per_mol": -20.2}]}, {"species": "C₅H₇O₂⁻", "spin": "singlet", "ωB97M-V_most_negative_donor's_charge_e": -0.73, "ωB97M-V_levels_eV": {"highest filled": -7.917, "lowest empty": 1.159}, "ωB97M-V_dipole_D": 3.38, "ωB97M-V_SMD_solvation_energy_kJ_per_mol": -252.1, "B3LYP-D4_zero_point_energy_kJ_per_mol": 285.4, "symmetry_number": 1, "searched": {"relaxations by the learned potential": 176, "constitutions ranked by DFT": 1, "forms that DFT began to relax": 3}, "its_clusters_with_outer_waters": [{"hydrogen_bonds_given_to_the_outer_waters": 0, "hydrogen_bonds_taken_from_them": 6, "ωB97M-V_charge_on_them_e": -0.41, "ωB97M-V_chemical_potential_less_that_with_no_outer_waters_kJ_per_mol": -14.3}, {"hydrogen_bonds_given_to_the_outer_waters": 0, "hydrogen_bonds_taken_from_them": 5, "ωB97M-V_charge_on_them_e": -0.37, "ωB97M-V_chemical_potential_less_that_with_no_outer_waters_kJ_per_mol": -11.1}, {"hydrogen_bonds_given_to_the_outer_waters": 0, "hydrogen_bonds_taken_from_them": 5, "ωB97M-V_charge_on_them_e": -0.37, "ωB97M-V_chemical_potential_less_that_with_no_outer_waters_kJ_per_mol": -7.1}]}, {"species": "[Ce(C₅H₇O₂)(H₂O)₇]²⁺", "spin": "doublet", "spins_tried": ["doublet"], "ωB97M-V_⟨S²⟩": 0.75, "coordination_number": 9, "shape": "tricapped trigonal prismatic", "bonds_to_the_centre": [{"donor": "carbonyl O of C₅H₇O₂", "B3LYP-D4_lengths_Å": [2.409, 2.445], "ωB97M-V_bond_orders": [0.46, 0.42]}, {"donor": "H₂O", "B3LYP-D4_lengths_Å": [2.615, 2.624, 2.63, 2.635, 2.64, 2.651, 2.657], "ωB97M-V_bond_orders": [0.28, 0.27, 0.27, 0.27, 0.27, 0.26, 0.26]}], "ωB97M-V_charges_e": {"Ce": 1.41, "C₅H₇O₂": -0.45, "H₂O, on average": 0.15}, "ωB97M-V_spin_on_the_centre": 1.01, "most_positive_proton": {"on": "O", "ωB97M-V_charge_e": 0.425, "B3LYP-D4_bond_length_Å": 0.97}, "ωB97M-V_levels_eV": {"highest filled": -8.784, "lowest empty": 0.272}, "ωB97M-V_dipole_D": 8.72, "ωB97M-V_SMD_solvation_energy_kJ_per_mol": -821.4, "B3LYP-D4_zero_point_energy_kJ_per_mol": 724.3, "symmetry_number": 0.5, "searched": {"relaxations by the learned potential": 1200, "constitutions ranked by DFT": 148, "forms that DFT began to relax": 25}, "other_forms": [{"form": "[Ce(C₅H₇O₂)(H₂O)₆]²⁺", "spin": "doublet", "shape": "square antiprismatic", "donors": {"carbonyl O of C₅H₇O₂": 2, "H₂O": 6}, "free_energy_above_it_with_no_outer_waters_kJ_per_mol": {"ωB97M-V": 5.9, "PBE0-D3(BJ)": 1.0, "r²SCAN-D4": 7.0, "LC-ωPBE-D3(BJ)": -0.6}}, {"form": "[Ce(C₅H₇O₂)(H₂O)₈]²⁺", "spin": "doublet", "shape": "bicapped square antiprismatic", "donors": {"carbonyl O of C₅H₇O₂": 2, "H₂O": 8}, "free_energy_above_it_with_no_outer_waters_kJ_per_mol": {"ωB97M-V": 29.2, "PBE0-D3(BJ)": 32.0, "r²SCAN-D4": 27.5, "LC-ωPBE-D3(BJ)": 36.0}}], "B3LYP-D4_harmonic_wavenumbers_cm⁻¹": "25i 27 33 43 53 62 70 75 78 86 88 92 95 103 106 112 120 126 130 143 144 151 156 160 164 165 169 174 186 194 205 220 221 225 234 247 278 282 286 314 320 327 338 364 370 373 391 405 413 416 463 483 535 575 655 676 806 952 954 1024 1025 1036 1038 1215 1284 1354 1357 1380 1424 1424 1432 1444 1549 1555 1557 1561 1565 1567 1569 1574 1599 3031 3031 3105 3106 3152 3153 3216 3718 3752 3757 3757 3758 3761 3762 3820 3833 3836 3837 3838 3840 3842", "B3LYP-D4_atoms_Å": "Ce 0.000 0.000 0.000; C -0.998 -0.311 4.674; C -0.105 -0.323 3.459; O -0.689 -0.307 2.326; C 1.295 -0.353 3.634; C 2.243 -0.419 2.594; C 3.708 -0.520 2.937; O 1.953 -0.409 1.350; H -1.678 -1.178 4.633; H -1.629 0.594 4.649; H -0.435 -0.335 5.615; H 1.671 -0.368 4.656; H 4.249 0.318 2.466; H 4.116 -1.449 2.506; H 3.892 -0.511 4.019; O -2.620 0.037 0.399; O 1.785 1.319 -1.400; O -0.683 -2.505 0.313; O 1.631 -1.689 -1.245; O 0.540 2.258 1.235; O -1.108 2.057 -1.217; O -0.982 -0.800 -2.317; H -2.639 -0.234 1.334; H -3.142 -0.629 -0.074; H 1.964 2.192 -1.016; H 2.648 0.879 -1.438; H 0.028 -3.070 -0.029; H -0.768 -2.738 1.251; H 1.844 -1.454 -2.162; H 2.483 -1.697 -0.780; H -0.176 2.911 1.214; H 0.763 2.153 2.174; H -2.057 1.937 -1.377; H -0.731 2.289 -2.080; H -1.829 -0.390 -2.556; H -1.134 -1.755 -2.392", "its_clusters_with_outer_waters": [{"its_form_in_this_cluster": {"form": "[Ce(C₅H₇O₂)(H₂O)₆]²⁺", "spin": "doublet", "shape": "dodecahedral", "donors": {"carbonyl O of C₅H₇O₂": 2, "H₂O": 6}}, "hydrogen_bonds_given_to_the_outer_waters": 11, "hydrogen_bonds_taken_from_them": 5, "ωB97M-V_charge_on_them_e": 0.39, "B3LYP-D4_bonds_to_the_centre_Å": {"carbonyl O of C₅H₇O₂": [2.441, 2.463], "H₂O": [2.567, 2.568, 2.589, 2.612, 2.641, 2.646]}, "ωB97M-V_chemical_potential_less_that_with_no_outer_waters_kJ_per_mol": 7.7}], "the_first_cluster's_B3LYP-D4_atoms_Å": "Ce 0.000 0.000 0.000; C -0.070 0.257 4.783; C 0.571 0.316 3.421; O -0.090 -0.199 2.453; C 1.848 0.889 3.284; C 2.619 0.860 2.108; C 4.043 1.347 2.141; O 2.195 0.406 0.988; H -0.171 -0.798 5.087; H -1.087 0.676 4.729; H 0.511 0.794 5.544; H 2.312 1.303 4.179; H 4.208 2.056 1.316; H 4.718 0.491 1.971; H 4.302 1.820 3.096; O -2.516 0.262 0.775; O 1.173 1.540 -1.686; O -0.952 -2.362 0.323; O 1.395 -1.639 -1.438; O -0.446 2.512 0.562; O -2.057 2.822 -1.674; O -1.341 0.196 -2.266; H -2.874 -0.588 1.073; H -3.181 0.628 0.137; H 1.867 2.179 -1.403; H 1.491 1.211 -2.557; H -1.577 -2.701 -0.362; H -1.422 -2.424 1.186; H 1.206 -1.591 -2.390; H 2.356 -1.403 -1.333; H -0.987 2.801 -0.212; H -1.057 2.565 1.338; H -2.951 2.464 -1.470; H -2.198 3.608 -2.222; H -1.507 1.164 -2.302; H -2.234 -0.220 -2.360; O 3.880 -0.834 -0.776; H 3.392 -0.330 -0.082; H 4.180 -0.135 -1.404; O 4.469 1.244 -2.511; H 3.738 1.030 -3.127; H 4.111 1.965 -1.955; O -2.609 -3.259 -1.675; H -1.919 -3.496 -2.353; H -3.105 -4.073 -1.500; O -0.656 -3.715 -3.477; H -0.333 -2.813 -3.713; H 0.101 -4.147 -3.051; O 0.103 -1.118 -4.136; H -0.283 -1.041 -5.022; H -0.470 -0.565 -3.541; O -3.789 -0.988 -2.533; H -3.482 -1.882 -2.229; H -4.065 -1.099 -3.456; O 1.800 3.963 1.216; H 1.558 4.899 1.274; H 0.961 3.492 0.991; O 2.215 0.652 -4.120; H 2.051 1.276 -4.843; H 1.531 -0.054 -4.222; O -1.899 -2.170 2.897; H -1.317 -1.369 2.865; H -2.788 -1.834 3.088; O -2.248 2.301 2.607; H -3.004 2.903 2.534; H -2.501 1.504 2.086; O 3.194 3.328 -1.012; H 3.159 4.101 -1.595; H 2.768 3.622 -0.164; O -4.250 1.267 -1.044; H -4.279 0.471 -1.624; H -5.164 1.453 -0.782"}], "run_times": ["a search by a learned potential (OrbMol-v2, with a cheap continuum), with single points by B3LYP-D4 in C-PCM water in PySCF, 3 runs (3 to 31 atoms): 18 to 640 s each on 8 vCPUs (AMD EPYC).", "relaxation of the likeliest forms by B3LYP-D4 in C-PCM water, in PySCF, 8 runs (24 to 39 atoms): 551 to 4,621 s each on 16 vCPUs (AMD EPYC, Intel Xeon).", "a search by a learned potential (OrbMol-v2, with a cheap continuum), with single points and forces by B3LYP-D4 in C-PCM water in PySCF (31 atoms): 680 s on 8 vCPUs (AMD EPYC).", "a search by a learned potential (OrbMol-v2, with a cheap continuum and a closed-shell stand-in for the centre), with single points by B3LYP-D4 in C-PCM water in PySCF (28 atoms): 506 s on 8 vCPUs (AMD EPYC).", "a search by a learned potential (OrbMol-v2, with a cheap continuum and a closed-shell stand-in for the centre), with single points and forces by B3LYP-D4 in C-PCM water in PySCF (28 atoms): 740 s on 8 vCPUs (AMD EPYC).", "relaxation of the likeliest forms by B3LYP-D4 in C-PCM water, in PySCF (19 atoms): 372 s on 8 vCPUs (AMD EPYC).", "relaxation of the likeliest forms by B3LYP-D4 in C-PCM water, in PySCF, 2 runs (3 to 14 atoms): 17 to 129 s each on 4 vCPUs (AMD EPYC).", "vibrations by B3LYP-D4 in C-PCM water, in PySCF, 2 runs (3 to 14 atoms): 5 to 218 s each on 4 vCPUs (AMD EPYC).", "def2-TZVPD single points in PySCF, in four functionals in SMD water, and in ωB97M-V also in C-PCM and a vacuum, 7 runs (3 to 25 atoms): 11 to 1,716 s each on 4 vCPUs (AMD EPYC, Intel Xeon).", "def2-TZVPD single points in PySCF, in four functionals in SMD water, and in ωB97M-V also in C-PCM and a vacuum, 9 runs (27 to 36 atoms): 748 to 2,222 s each on 8 vCPUs (AMD EPYC, Intel Xeon).", "vibrations by B3LYP-D4 in C-PCM water, in PySCF, 8 runs (28 to 39 atoms): 828 to 2,188 s each on 32 vCPUs (AMD EPYC, Intel Xeon).", "vibrations by B3LYP-D4 in C-PCM water, in PySCF, 2 runs (22 to 25 atoms): 736 to 1,107 s each on 16 vCPUs (AMD EPYC).", "a search of outer waters by a learned potential (OrbMol-v2, with a cheap continuum), 8 runs (50 to 72 atoms): 767 to 1,706 s each on 32 vCPUs (AMD EPYC, Intel Xeon).", "relaxation with outer waters by B3LYP-D4 in C-PCM water, in PySCF, 10 runs (61 to 72 atoms): 1,302 to 3,473 s each on 32 vCPUs (AMD EPYC, Intel Xeon).", "a search of outer waters by a learned potential (OrbMol-v2, with a cheap continuum), with a closed-shell stand-in for the centre, 5 runs (61 to 72 atoms): 1,698 to 2,475 s each on 32 vCPUs (AMD EPYC, Intel Xeon).", "def2-TZVPD single points in PySCF, in three functionals in SMD water, 4 runs (61 to 64 atoms): 1,321 to 1,954 s each on 32 vCPUs (AMD EPYC, Intel Xeon).", "vibrations with outer waters by B3LYP-D4 in C-PCM water, in PySCF, 25 runs (50 to 72 atoms): 952 to 3,953 s each on 32 vCPUs (AMD EPYC, Intel Xeon).", "relaxation with outer waters by B3LYP-D4 in C-PCM water, in PySCF, 3 runs (50 atoms): 524 to 617 s each on 16 vCPUs (AMD EPYC).", "def2-TZVPD single points in PySCF, in three functionals in SMD water, 3 runs (50 atoms): 1,127 to 1,220 s each on 16 vCPUs (AMD EPYC).", "a search by a learned potential (OrbMol-v2, with a cheap continuum), with single points by B3LYP-D4 in C-PCM water in PySCF (39 atoms): 1,087 s on 16 vCPUs (Intel Xeon).", "a search by a learned potential (OrbMol-v2, with a cheap continuum), with single points and forces by B3LYP-D4 in C-PCM water in PySCF, 2 runs (39 atoms): 3,140 to 3,661 s each on 16 vCPUs (AMD EPYC).", "a search by a learned potential (OrbMol-v2, with a cheap continuum and a closed-shell stand-in for the centre), with single points by B3LYP-D4 in C-PCM water in PySCF (39 atoms): 2,221 s on 16 vCPUs (AMD EPYC).", "a search by a learned potential (OrbMol-v2, with a cheap continuum and a closed-shell stand-in for the centre), with single points and forces by B3LYP-D4 in C-PCM water in PySCF, 2 runs (39 atoms): 3,636 to 3,978 s each on 16 vCPUs (AMD EPYC, Intel Xeon).", "def2-TZVPD single points in PySCF, in four functionals in SMD water, and in ωB97M-V also in C-PCM and a vacuum (39 atoms): 1,694 s on 16 vCPUs (Intel Xeon).", "def2-TZVPD single points in PySCF, in three functionals in SMD water (72 atoms): 2,958 s on 60 vCPUs (Intel Xeon)."]}